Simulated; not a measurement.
{"formula": "Ca2V2O7", "space_group": "P-1", "property": "lattice thermal conductivity", "of": {"temperature_K": 600}, "method": {"name": "the phonons' Boltzmann equation with three-phonon, four-phonon and isotope scattering, and wave-like tunnelling between branches, on forces from r²SCAN", "program": "The DFT code, phono3py 4.13 and FourPhonon 1.3, with our own scripts for the force constants", "known_error": "In our test of r²SCAN near 300 K on 7 crystals with such strongly damped phonons, it was typically a factor of 1.4 from the measured value, and mostly too low."}, "notes": ["The crystal is taken as perfectly ordered, and any mixing of its elements on one kind of site, as in a solid solution, would usually lower the conductivity, and greatly if their masses differ widely.", "The conductivity is a mean over directions, for the perfect lattice as it is at 0 K, whether or not that survives to this temperature.", "The force constants were fitted to the forces in 142 randomly displaced supercells, with Born charges found by perturbation theory with r²SCAN.", "The strongest bonds set the cubic forces' share, which says little of a loosely held atom.", "The carriers' medians are weighted by the heat that each mode carries, and that of the free path needn't be the product of the other two. These medians follow whichever modes still carry the heat, so more scattering can raise them.", "Branches are counted from the lowest at each wavevector.", "The phonons' mesh has 343 wavevectors, and a listed mode's share of the heat is that of all its equivalent wavevectors together. The modes nearest Γ also stand for the longer waves that the mesh misses, so their shares, and those of the lowest frequencies, depend on the mesh. The four-phonon rates are sampled at random, so the lifetime and share of a mode that is scattered mostly that way can be far off.", "Tunnelling between branches is in the conductivity, and is left out of the shares of the heat and of the medians. Tunnelling isn't calculated again for any figure in grains, with one isotope or without four-phonon scattering.", "The grains' walls are taken to scatter every phonon.", "Wavevectors q are in the reciprocal axes of the conventional cell.", "The remaining notes are on the crystal's structure and ground state.", "In our tests on thirteen oxides of pentavalent V, the gap in r²SCAN was from 13% narrower than the measured one to 30% wider, and more often wider."], "caution": "Some of these results are doubtful; see the notes after them.", "values": {"conductivity_W_per_m_K": 1.7, "conductivity_by_axis_W_per_m_K": {"a": 1.8, "b": 1.6, "c": 1.4}, "principal_conductivities_W_per_m_K": [1.4, 1.5, 2.1], "isotopically_pure_conductivity_W_per_m_K": 1.7, "conductivity_in_100_nm_grains_W_per_m_K": 1.6, "lattice_thermal_diffusivity_mm2_per_s": 0.58, "isochoric_heat_capacity_MJ_per_m3_K": 2.87, "heat_carriers": {"median_free_path_nm": 3.0, "median_speed_km_per_s": 2.9, "median_lifetime_ps": 1.0, "percent_of_heat_capacity_that_carries_half_the_heat": 1.0}, "frequency_below_which_heat_is_carried_cm-1": {"50%": 66, "90%": 415}, "percent_of_heat_by_frequency_cm-1": {"0 to 100": 65, "100 to 200": 16, "200 to 300": 6, "300 to 400": 3, "400 to 500": 1, "500 to 600": 1, "600 to 700": 1, "700 to 800": 1, "800 to 900": 4, "over 900": 3}, "percent_of_heat_by_branch": {"1": 25, "2": 21, "3": 13, "4": 5, "5": 3, "6": 3, "7 to 66": 30}, "modes_that_carry_the_most_heat": [{"branch": 1, "at": "q = (0, 1/7, 0)", "equivalent_wavevectors": 2, "frequency_cm-1": 19, "speed_km_per_s": 2.9, "lifetime_ps": 21, "percent_of_heat": 2.9}, {"branch": 2, "at": "q = (0, 0, 1/7)", "equivalent_wavevectors": 2, "frequency_cm-1": 30, "speed_km_per_s": 4.3, "lifetime_ps": 8.4, "percent_of_heat": 2.7}, {"branch": 1, "at": "q = (1/7, 0, 0)", "equivalent_wavevectors": 2, "frequency_cm-1": 25, "speed_km_per_s": 3.4, "lifetime_ps": 12, "percent_of_heat": 2.4}, {"branch": 2, "at": "q = (0, 1/7, 0)", "equivalent_wavevectors": 2, "frequency_cm-1": 21, "speed_km_per_s": 3.1, "lifetime_ps": 14, "percent_of_heat": 2.1}, {"branch": 1, "at": "q = (1/7, 0, 1/7)", "equivalent_wavevectors": 2, "frequency_cm-1": 24, "speed_km_per_s": 3.1, "lifetime_ps": 12, "percent_of_heat": 2.0}, {"branch": 1, "at": "q = (0, 0, 1/7)", "equivalent_wavevectors": 2, "frequency_cm-1": 19, "speed_km_per_s": 2.6, "lifetime_ps": 17, "percent_of_heat": 2.0}, {"branch": 3, "at": "q = (0, 1/7, 0)", "equivalent_wavevectors": 2, "frequency_cm-1": 46, "speed_km_per_s": 6.3, "lifetime_ps": 2.9, "percent_of_heat": 1.9}, {"branch": 3, "at": "q = (1/7, 0, 1/7)", "equivalent_wavevectors": 2, "frequency_cm-1": 54, "speed_km_per_s": 6.0, "lifetime_ps": 2.7, "percent_of_heat": 1.7}], "heat_capacity_weighted_anharmonic_linewidth_percent_of_frequency": 7.2, "cubic_forces_at_classical_thermal_displacements_percent_of_harmonic": 21, "four_phonon_percent_of_heat_carrying_phonons_scattering": 21, "tunnelling_percent_of_conductivity": 47}, "structure": {"cell": {"a": 6.662, "b": 6.943, "c": 7.023, "alpha": 85.81, "beta": 63.82, "gamma": 82.68}, "sites": [["Ca", "2i", 0.2361, 0.4482, 0.2375], ["Ca", "2i", 0.244, 0.841, 0.8292], ["V", "2i", 0.2246, 0.9493, 0.3447], ["V", "2i", 0.3021, 0.3334, 0.7338], ["O", "2i", 0.0384, 0.9044, 0.6299], ["O", "2i", 0.1403, 0.1807, 0.9213], ["O", "2i", 0.1555, 0.4464, 0.6037], ["O", "2i", 0.2546, 0.7862, 0.1711], ["O", "2i", 0.3643, 0.5061, 0.8604], ["O", "2i", 0.3885, 0.1295, 0.238], ["O", "2i", 0.4524, 0.8, 0.4364]], "relaxed_in": "r²SCAN", "starting_structure": "a calculated one from the Materials Project"}, "ground_state": {"method": "r²SCAN", "program": "dft", "energy_above_hull_meV_per_atom": 0, "magnetic_order": "none"}, "notes_on_the_results": {"notes": ["The direction of the lowest principal value lies 34° from c.", "The conductivity would be 17% higher without four-phonon scattering, and unchanged in the relaxation-time approximation.", "Our own correction for the longest sound waves, which phono3py's mesh samples poorly, gives 7% of the conductivity.", "At 600 K its phonons are strongly damped. Heat then also shifts their frequencies, which is left out, and can change the value by a third or more.", "A separate calculation of its harmonic spectrum, by frozen waves, found no imaginary mode at its own wavevectors."]}, "run_times": {"this_property": ["Drawing of randomly displaced supercells: 4 s on 4 vCPUs (AMD EPYC).", "r²SCAN single point, 120 runs: from 8 s (88 atoms, 4 k-points) to 30 s (110 atoms, 2×2×2 k-mesh) on 16 vCPUs (AMD EPYC), summing to 27 min.", "r²SCAN single point, 26 runs: from 16 s to 21 s (both of those: 66 atoms, 4 k-points) on 4 vCPUs (AMD EPYC), summing to 8.0 min.", "r²SCAN DFPT permittivity and Born charges with their ground state (22 atoms, 36 k-points, further k-points of its own for the field's response): 14 s on 16 vCPUs (AMD EPYC).", "phono3py and FourPhonon, phonon Boltzmann transport with three-phonon scattering and randomly sampled four-phonon processes, after a fit of force constants to given forces (22 atoms, 343 three-phonon q-points): 27 min on 16 vCPUs (Intel Xeon).", "Together these used 15 vCPU-hours."]}}